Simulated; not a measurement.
{"formula": "La3GdO", "space_group": "Pm-3m", "property": "magnetic moments under pressure", "method": {"name": "r²SCAN+rVV10, from cells of slightly less and more volume with the shape and atoms relaxed, at 0 K", "program": "dft", "known_error": "In our tests of r²SCAN on three strongly magnetic metals, the net moment's fall with pressure was within 12% of the measured one in two of them, but three times too small in YFe₂, and in 29 crystals whose d ln m/d ln V was 1 or more, another meta-GGA found no magnetic order in half, and typically differed by a factor of two in the rest."}, "caution": "The crystal's structure or ground state is in some doubt; see the notes after the results.", "structure": {"cell": {"a": 5.173}, "sites": [["La", "3c", 0, 0.5, 0.5], ["Gd", "1a", 0, 0, 0], ["O", "1b", 0.5, 0.5, 0.5]], "relaxed_in": "r²SCAN+rVV10", "starting_structure": "a calculated one from the Alexandria database"}, "values": {"log_moment_slope_with_log_volume": 0.58, "hydrostatic_bulk_modulus_GPa": 50.0}, "ground_state": {"method": "r²SCAN+rVV10", "program": "dft", "energy_above_hull_meV_per_atom": 0, "magnetic_order": "antiferromagnetic"}, "notes_on_the_results": {"notes": ["With 2% less and more volume (steps of 0.02 in ln V), and the shape and atoms relaxed, in the same magnetic order, the pressure changes by +1.04 and −0.96 GPa, which is a bulk modulus of 50.0 GPa.", "The integral of the spin density's size, which is 1.89 μB per atom, changes by −1.11% when squeezed and by +1.22% when stretched, so d ln m/d ln V is 0.58.", "The remaining notes are on the crystal's structure and ground state.", "In its magnetic order, a distortion strains the crystal by up to 0.3%, which is averaged out in the structure that is given.", "r²SCAN+rVV10 can choose the wrong magnetic order in a metal."]}, "run_times": {"this_property": ["r²SCAN+rVV10 relaxation in a fixed cell, 5 runs (10 atoms, 320 k-points, spin-polarised, 1 step): 20 to 27 s each on 16 vCPUs (AMD EPYC), summing to 1.9 min."]}}